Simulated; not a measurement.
{"formula": "Cs2OsCl6", "space_group": "Fm-3m", "property": "effective masses", "method": {"name": "r²SCAN+rVV10 without spin–orbit coupling or phonons, as the bare bands' conductivity masses, averaged over each edge's carriers at 300 K", "program": "The DFT code and BoltzTraP2 26.3.1"}, "notes": ["The distance to the next band is the least at one k-point, among the states within 0.1 eV of the edge.", "The masses are averaged over magnetic domains.", "A density-of-states mass is that of one band with both spins which would hold as many carriers.", "The moments are held in their order, which a real crystal may have lost at 300 K. Another order, even of nearly the same energy, can halve or double a heavy mass.", "Coordinates of k are in the reciprocal axes of the conventional cell.", "The remaining notes are on the crystal's structure and ground state.", "The ground state's two gaps alone don't show whether spin–orbit coupling has inverted the bands.", "Without a U, the gap in r²SCAN+rVV10 of a compound with moments on an open d shell can be several times too narrow.", "With spin–orbit coupling a gap in r²SCAN+rVV10 is usually too narrow, unless the bands are inverted, so it needn't be nearer the real one than the gap without.", "The magnetic orders were compared without spin–orbit coupling, which is strong on Os, and can change which is lowest.", "r²SCAN+rVV10 can choose the wrong magnetic order, or give one to a crystal that really has none."], "caution": "Some of these results are doubtful; see the notes after them.", "structure": {"cell": {"a": 10.124}, "sites": [["Cs", "8c", 0.25, 0.25, 0.25], ["Os", "4a", 0, 0, 0], ["Cl", "24e", 0.2317, 0, 0]], "relaxed_in": "r²SCAN+rVV10", "starting_structure": "a calculated one, made by putting other elements into a structure from the Materials Project or the Crystallography Open Database and relaxing it with the learned potential PET-OMat"}, "values": {"electron_mass_mₑ": 7.5, "electron_density_of_states_mass_mₑ": 8.5, "effective_density_of_conduction_states_at_300_K_per_cm3": 6.2e+20, "conduction_bottom_at": "near k = (0.29, 0.09, 0.09)", "distance_to_the_next_conduction_band_of_its_spin_eV": 0.0, "distance_to_the_conduction_bottom_of_the_other_spin_eV": 1.56, "hole_mass_mₑ": 10, "hole_density_of_states_mass_mₑ": 12, "effective_density_of_valence_states_at_300_K_per_cm3": 1.1e+21, "valence_top_at": "near k = (0.57, 0.57, 0)", "distance_to_the_next_valence_band_of_its_spin_eV": 1.67, "distance_to_the_valence_top_of_the_other_spin_eV": 0.48}, "ground_state": {"method": "r²SCAN+rVV10", "program": "dft", "energy_above_hull_meV_per_atom": 0, "magnetic_order": "ferromagnetic", "kind_of_order_is_decided_in_this_method": false}, "notes_on_the_results": {"notes": ["Spin–orbit coupling, which is left out, takes much of r²SCAN+rVV10's gap, so the real masses may be far from these, and even several times lighter.", "The conduction band comes within 0.02 eV of its bottom at Γ too.", "The gap of these bands, 0.41 eV, is well under HSE06's, 1.58, so their edges may be other states than the real ones, or have other shapes.", "The remaining notes are on the crystal's structure and ground state.", "A distortion to a lower symmetry strains the crystal by up to 0.2%, which is averaged out in the structure that is given.", "By the formula's charges, its Os has four 5d electrons, and in an octahedron spin–orbit coupling usually leaves such an ion with no moment (J = 0). So the real crystal may well have no moments on Os, and no order of them. In our tests K₂OsBr₆ and Ba₂YIrO₆ kept their moments even with the coupling, though both are really non-magnetic (Warzanowski et al., doi:10.1103/PhysRevB.108.125120, 2023; and Hammerath et al., arXiv:1707.06027, 2017)."], "on_the_method": {"known_error": "We have no test on magnets or on bands as narrow as its electrons' and holes', whose masses depend strongly on the functional, and whose real carriers often hop as small polarons."}}, "run_times": {"this_property": ["r²SCAN+rVV10 single point with band energies, 6 runs (9 atoms, 196 k-points, spin-polarised): from 8 s (bands at 32 k-points) to 24 s (bands at 320 k-points) on 16 vCPUs (AMD EPYC), summing to 91 s.", "BoltzTraP2, band interpolation and Boltzmann transport (9 atoms, 4 bands, 278 irreducible k-points): 4 s on 4 vCPUs (AMD EPYC).", "Together these used 25 vCPU-minutes."]}}